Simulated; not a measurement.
{"formula": "Bi2CoRhO6", "space_group": "P2_1/c", "property": "magnetic ground state among collinear orders", "method": {"name": "r²SCAN+U (U = 2.3 eV on Co)", "program": "dft", "known_error": "On oxides and halides with a U in our tests, it told rightly whether a magnet has a net moment or is an antiferromagnet in 158 of 184, missed measured ordered moments by 0.3 μB on average, and gave an order to 10 of 11 that really have none. Its competing phases and elements may have used any of our builds. Put on one zero, their energies agreed within 0.13 meV per atom in nine of ten, but about one magnetic run in fifty ended in another state."}, "notes": ["The moments are spins alone, and a site's is that within a sphere whose radius is about 0.4 of its atom's shortest bond. That holds only a third to three quarters of a 4d or 5d ion's spin.", "A label such as O3 counts that element's sites, in the structure's order.", "The values with spin–orbit coupling rest on a further run, with no atom moved and the spins started along c. All the others leave it out.", "The polarisation is averaged over about 0.1 eV.", "Moments that are too large can reverse the polarisation's sign, as they do in iron.", "The magnetic orders were compared without spin–orbit coupling, which is strong on Rh, and can change which is lowest."], "caution": "Some of these results are doubtful; see the notes after them.", "structure": {"cell": {"a": 5.45, "b": 5.788, "c": 9.409, "beta": 124.4}, "sites": [["Bi", "4e", 0.2434, 0.0628, 0.735], ["Co", "2a", 0, 0, 0], ["Rh", "2d", 0.5, 0, 0.5], ["O", "4e", 0.1486, 0.0415, 0.2547], ["O", "4e", 0.2095, 0.6782, 0.0298], ["O", "4e", 0.37, 0.2168, 0.0632]], "relaxed_in": "r²SCAN+U (U = 2.3 eV on Co)", "starting_structure": "a calculated one from the Open Quantum Materials Database"}, "values": {"magnetic_order": "ferrimagnetic", "kind_of_order_is_decided_in_this_method": true, "net_moment_μB_per_formula_unit": 2.0, "magnetisation_T": 0.19, "site_moments_μB": {"Co": 2.55, "Rh": -0.3, "O3": -0.11}, "spin_polarisation_at_fermi_level_percent": 70, "with_spin_orbit": {"sizes_of_spin_moments_μB": {"Co": 2.55, "Rh": 0.28}, "net_spin_moment_μB_per_formula_unit": 2.04}, "without_it_on_the_same_k_points": {"sizes_of_spin_moments_μB": {"Co": 2.55, "Rh": 0.3}, "net_spin_moment_μB_per_formula_unit": 2.0}, "list_of_orders": [{"order": "parallel spins on Co with Rh opposed", "energy_meV_per_magnetic_atom": 0}, {"order": "spins opposed in half of the Co–Co pairs at 5.45 Å, 1/4 at 5.52 Å and half at 5.79 Å", "energy_meV_per_magnetic_atom": 12.1}, {"order": "spins opposed in all of the Co–Co pairs at 5.45 Å, half at 5.52 Å and all at 5.79 Å", "energy_meV_per_magnetic_atom": 15.1}, {"order": "spins opposed in none of the Co–Co pairs at 5.45 Å, half at 5.52 Å and all at 5.79 Å", "energy_meV_per_magnetic_atom": 16.7}]}, "ground_state": {"method": "r²SCAN+U", "program": "dft", "energy_above_hull_meV_per_atom": 49}, "notes_on_the_results": {"notes": ["By their coarse meshes of k-points, the list's energies can be several meV off.", "The pairs that O bridges at over 140° are Co–O–Rh at 3.88 Å (144°) and 3.97 Å (146°), all opposed.", "This is the lowest state found from 20 collinear starts. The list's distances and energies, per Co, are from rougher runs with fewer k-points, on the structure relaxed from parallel spins. With the two compared states relaxed and with the full k-points, the best other state of short period whose large spins aren't parallel (spins opposed in all of the pairs at 5.45 Å, half at 5.52 Å and all at 5.79 Å) lies 12.7 meV per Co higher. An order that turns over less often, as with two layers up and two down, or unevenly, as with one spin in four, lies closer to parallel spins, at +10.6 meV per Co with the full k-points, but isn't counted as the best other state. The list leaves out further states, from +17.7 up.", "The electrons with a U may settle in several states, and this is the lowest that a search found in this cell.", "The minority spin has a gap of 1.72 eV, with the Fermi level within 0.05 eV of its lower edge.", "The crystal comes out as a metal with its U, which suits insulators: a U favours moments, and an order of charges or orbitals that would open a gap can be missed."]}}